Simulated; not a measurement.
{"formula": "VRh6Sb", "space_group": "P4/mmm", "property": "orbital make-up of the electronic states", "method": {"name": "r²SCAN, with Löwdin's projections of the states", "program": "our DFT code", "known_error": "In our tests on 61 crystals, our DFT code and VASP agreed within 0.05 eV on a centre and 1 point on a share nine times in ten, but another choice of orbitals often changes a share by 10 to 60% of itself, and typically moves a centre by 0.1 eV, or by 0.3 for an early metal's d and 0.7 for a metal's p."}, "notes": ["Our DFT code projects the states on free atoms' orbitals, made orthogonal by Löwdin's method, and our own script averages over energy, so counts and shares are approximate.", "A shell's centre is the mean energy of the middle 80% of its filled states, over all its element's atoms, and its marks are the means around their 10% and 90% points. Its count includes its share of the bonds, so a formally empty shell has one too.", "Energies are from the Fermi level, and states are counted down to −12 eV, or −17 for V 3d, Sb 5s and Sb 5p. A shell may have gaps between its marks, so its centre is a mean and needn't be a level. Weight in a distant band can pull a mark far out, and the centre too.", "Densities of states are of both spins, and are converged to about 5%, except beside narrow peaks and in dips. Those at the Fermi level are averaged over about 0.1 eV, so beside a steep edge they take in its tail.", "The rest of the states lies in shells that aren't named, such as most elements' outer s, or in no orbital, as between the atoms. Most metals' empty p shells aren't projected on, so their neighbours' counts and shares take in part of that weight.", "These states are calculated without spin–orbit coupling, which would split Sb 5p."], "values": {"filled_shells": {"V 3d": {"electrons_per_atom": 3.7, "centre_eV": -2.44, "lower_mark_eV": -5.0, "upper_mark_eV": -0.6}, "Rh 4d": {"electrons_per_atom": 8.2, "centre_eV": -2.94, "lower_mark_eV": -5.2, "upper_mark_eV": -0.8}, "Sb 5s": {"electrons_per_atom": 1.5, "centre_eV": -10.43, "lower_mark_eV": -11.9, "upper_mark_eV": -2.4}, "Sb 5p": {"electrons_per_atom": 3.1, "centre_eV": -5.14, "lower_mark_eV": -6.8, "upper_mark_eV": -1.7}}, "states_at_the_fermi_level_per_eV_per_atom": 0.55, "mean_states_per_eV_per_atom_in_ranges_from_the_fermi_level": {"−1.5 to 0 eV": 1.17, "−0.3 to 0 eV": 0.67, "0 to 0.3 eV": 0.51, "0 to 1.5 eV": 1.01}, "shares_at_the_fermi_level_percent": {"Rh 4d": 69, "V 3d": 14, "Sb 5p": 4, "the rest": 13}, "states_at_the_fermi_level_per_eV_per_atom_of_its_element": {"V 3d": 0.61, "Rh 4d": 0.51, "Sb 5s": 0.014, "Sb 5p": 0.17}}, "structure": {"cell": {"a": 3.848, "c": 7.715}, "sites": [["V", "1a", 0, 0, 0], ["Rh", "1c", 0.5, 0.5, 0], ["Rh", "1d", 0.5, 0.5, 0.5], ["Rh", "4i", 0, 0.5, 0.2343], ["Sb", "1b", 0, 0, 0.5]], "relaxed_in": "r²SCAN", "starting_structure": "a calculated one from the Alexandria database"}, "ground_state": {"method": "r²SCAN", "program": "our DFT code", "energy_above_hull_meV_per_atom": 0, "magnetic_order": "none"}, "notes_on_the_results": {"notes": ["Within 1.5 eV of the Fermi level the density of states, per eV and atom and averaged over about 0.1 eV, is highest (1.79) at −1.20 eV. Within 1.5 eV of the Fermi level it is lowest (0.50) at +0.25 eV."]}, "run_times": {"this_property": ["Our DFT code, r²SCAN single point with density of states (8 atoms, 405 k-points, 2,601-point k-mesh for the density of states): 14 s on 16 vCPUs (AMD EPYC)."]}}